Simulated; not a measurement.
{"formula": "Y2Co5B4", "space_group": "Fmmm", "property": "magnetic moments under pressure", "method": {"name": "r²SCAN, from cells of slightly less and more volume with the shape and atoms relaxed, at 0 K", "program": "dft", "known_error": "In our tests of r²SCAN on three strongly magnetic metals, the net moment's fall with pressure was within 12% of the measured one in two of them, but three times too small in YFe₂, and in 29 crystals whose d ln m/d ln V was 1 or more, another meta-GGA found no magnetic order in half, and typically differed by a factor of two in the rest."}, "notes": ["The remaining notes are on the crystal's structure and ground state.", "r²SCAN puts the magnetic metals Cr, Fe and Co too low in energy beside many of their compounds, so one that has been made can seem unstable, most of all where that element is among its competing phases.", "r²SCAN can give a metal moments that are too large, or that the real one lacks, and can choose the wrong order."], "structure": {"cell": {"a": 5.037, "b": 9.22, "c": 10.594}, "sites": [["Y", "8i", 0, 0, 0.3562], ["Co", "4a", 0, 0, 0], ["Co", "8e", 0.25, 0.25, 0], ["Co", "8f", 0.25, 0.25, 0.25], ["B", "16m", 0, 0.1593, 0.1302]], "relaxed_in": "r²SCAN", "starting_structure": "a calculated one, made by putting other elements into a structure from the Materials Project or the Crystallography Open Database and relaxing it with the learned potential PET-OMat"}, "values": {"log_moment_slope_with_log_volume": 8.72, "hydrostatic_bulk_modulus_GPa": 190}, "ground_state": {"method": "r²SCAN", "program": "dft", "energy_above_hull_meV_per_atom": 24, "magnetic_order": "ferromagnetic"}, "notes_on_the_results": {"notes": ["With 2% less and more volume (steps of 0.02 in ln V), and the shape and atoms relaxed, in the same magnetic order, the pressure changes by +3.96 and −3.62 GPa, which is a bulk modulus of 190 GPa. Each 1% of volume changes a by 0.30%, b by 0.46% and c by 0.23%.", "The integral of the spin density's size, which is 0.11 μB per atom, changes by −17.08% when squeezed and by +17.82% when stretched, so d ln m/d ln V is 8.72. The net moment changes by −0.044 and +0.040 μB per formula unit."]}, "run_times": {"this_property": ["r²SCAN relaxation in a fixed cell, 6 runs (11 atoms, 720 k-points, spin-polarised): from 25 s (1 step) to 44 s (4 steps) on 16 vCPUs (AMD EPYC), summing to 3.3 min."]}}